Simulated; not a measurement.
{"formula": "CsRbMn2Cl6", "space_group": "P6_3/mmc", "property": "Bader charges", "method": {"name": "r²SCAN+U+rVV10 (U = 1.7 eV on Mn), with Bader's analysis of the density", "program": "our DFT code", "known_error": "In our tests on over 100 crystals, our DFT code's and VASP's mean charges of an element differed by 0.01 e in the median, and by about 0.3 e at most, in perchlorates, where our DFT code's match a calculation with all the electrons."}, "notes": ["A Bader charge is not an oxidation state: in a salt it's usually smaller, and in an alloy it also counts how the atoms share the space.", "Our own script averages the atoms' charges, and gives any maximum of the density on a bond between two like atoms of a non-metal or metalloid to those atoms.", "The remaining notes are on the crystal's structure and ground state.", "In our tests on five chlorides and bromides, the gap in r²SCAN with a U was up to 1.5 eV too narrow.", "r²SCAN+U+rVV10 can choose the wrong magnetic order, or give one to a crystal that really has none."], "values": {"mean_charges_e": {"Cs": 0.88, "Rb": 0.89, "Mn": 1.45, "Cl": -0.78}, "mean_basin_volumes_Å3": {"Cs": 35.8, "Rb": 28.6, "Mn": 11.0, "Cl": 30.1}}, "structure": {"cell": {"a": 14.351, "c": 11.976}, "sites": [["Cs", "2c", "1/3", "2/3", 0.25], ["Cs", "6g", 0.5, 0, 0], ["Rb", "2a", 0, 0, 0], ["Rb", "6h", 0.8342, 0.6684, 0.25], ["Mn", "4f", "1/3", "2/3", 0.618], ["Mn", "12k", 0.1657, 0.3314, 0.1183], ["Cl", "6h", 0.0851, 0.1702, 0.25], ["Cl", "6h", 0.5864, 0.1728, 0.25], ["Cl", "12i", 0.2465, 0, 0], ["Cl", "12j", 0.0839, 0.4102, 0.25], ["Cl", "12k", 0.249, 0.498, 0.5016]], "relaxed_in": "r²SCAN+U+rVV10 (U = 1.7 eV on Mn)", "starting_structure": "a calculated one from the Materials Project"}, "ground_state": {"method": "r²SCAN+U+rVV10", "program": "our DFT code", "energy_above_hull_meV_per_atom": 0, "magnetic_order": "antiferromagnetic"}, "run_times": {"this_property": ["Our DFT code, r²SCAN+U+rVV10 single point with Bader charges (80 atoms, 36 k-points, spin-polarised): 5.7 min on 32 vCPUs (Intel Xeon)."]}}